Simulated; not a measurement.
{"formula": "Ag3Hg2In3Te8", "space_group": "P-4", "property": "surface energy and band edges", "of": {"face": "(0 0 1)", "terminations": ["half a plane of Hg, with 2 Te at 1.65 Å beneath it as cut", "half a plane of Hg, with 2 Te at 1.65 Å beneath it as cut"]}, "method": {"name": "r²SCAN+rVV10 on a slab, with HSE06 for the band edges that are marked so", "program": "dft", "known_error": "In our tests on ten faces, ionisation energies were on average 0.4 eV off in HSE06 and 0.8 in r²SCAN, and up to 1.1 and 1.7 too low (MgO), and seven faces' affinities 0.3 and 0.4 eV off on average, and up to 0.9 and 1.2; the surface energy is untested."}, "notes": ["Those differ slightly, which adds to the error of any difference between the runs, and can by itself fail a check.", "The cut leaves half of one plane on each side, and a face that ends in a whole plane can have very different values.", "The cut breaks 9.5 Hg–Te (2.82 to 2.83 Å) bonds per nm², for the two new faces together.", "The slab's two sides end in the same planes, but their atoms may lie differently, so its energy and stress are their means, and any pair of numbers has one for each.", "The slab is bare and stoichiometric. A learned potential (PET-OMat) chose its cut and starting positions, from which r²SCAN+rVV10 relaxed it, with its middle held. A reconstruction may have been missed.", "The remaining notes are on the crystal's structure and ground state.", "The ground state's band edges weren't searched for again with spin–orbit coupling, so its gap with that may be too wide. The ground state's two gaps alone don't show whether spin–orbit coupling has inverted the bands.", "r²SCAN+rVV10 puts Cu's and Ag's filled d levels too high, so such a compound's gap is typically 0.6 to 1.1 eV too narrow, and can close.", "With spin–orbit coupling a gap in r²SCAN+rVV10 is usually too narrow, unless the bands are inverted, so it needn't be nearer the real one than the gap without."], "caution": "Some of these results are doubtful; see the notes after them.", "values": {"mean_surface_energy_J_per_m2": 0.24, "ionisation_energy_eV": [4.9, 4.89], "electron_affinity_eV": [4.63, 4.62], "ionisation_energy_hse06_eV": [5.12, 5.1], "electron_affinity_hse06_eV": [4.42, 4.41], "mean_tensile_surface_stress_averaged_over_directions_N_per_m": 0.3, "outer_atoms_move_out_from_slab_middle_A": [{"Hg": -1.48}, {"Hg": -1.42}]}, "structure": {"cell": {"a": 6.488, "c": 12.83}, "sites": [["Ag", "1a", 0, 0, 0], ["Ag", "2g", 0, 0.5, 0.2454], ["Hg", "1b", 0, 0, 0.5], ["Hg", "1d", 0.5, 0.5, 0.5], ["In", "1c", 0.5, 0.5, 0], ["In", "2g", 0, 0.5, 0.7504], ["Te", "4h", 0.2463, 0.2478, 0.1237], ["Te", "4h", 0.2452, 0.747, 0.3711]], "relaxed_in": "r²SCAN+rVV10", "starting_structure": "a calculated one from the Materials Project", "slab": {"atoms": 32, "thickness_A": 25.7, "surface_cell": {"a": 6.49, "b": 6.49, "gamma": 90.0}}}, "ground_state": {"method": "r²SCAN+rVV10", "program": "dft", "energy_above_hull_meV_per_atom": 3, "magnetic_order": "none"}, "notes_on_the_results": {"notes": ["Relaxing moves Hg atoms by up to 1.5 Å, so the values are of a face that has rearranged, and may no longer end as it was cut.", "The values leave out spin–orbit coupling, which takes the crystal's gap from 0.27 to 0.07 eV, and can move both band edges. If it inverts the bands, the real face may have states that cross the gap."]}, "run_times": {"this_property": ["The learned potential PET-OMat, first guess at the structure, which DFT may not use (16 atoms): 8 s on 4 vCPUs (Intel Xeon).", "The learned potential PET-OMat, screening and relaxations of candidate slabs, 4 runs (at most 128 atoms): from 52 s (1 face) to 6.6 min (13 faces) on 16 vCPUs (AMD EPYC), summing to 10 min.", "r²SCAN+rVV10 single point, 19 runs: from 34 s (16 atoms, 486 k-points) to 11 min (80 atoms, 27 k-points, cell with vacuum) on 16 vCPUs, summing to 75 min.", "r²SCAN+rVV10 single point (16 atoms, 9 k-points, cell with vacuum): 22 s on 4 vCPUs (AMD EPYC).", "r²SCAN+rVV10 single point, 4 runs (16 atoms): from 33 s (75 k-points) to 96 s (60 k-points) on 4 vCPUs, summing to 4.0 min.", "r²SCAN+rVV10 single point (16 atoms, 25 k-points, cell with vacuum): 4 s on one H100 GPU.", "r²SCAN+rVV10 single point, 2 runs (48 atoms, cell with vacuum): 64 s (12 k-points) and 6.3 min (10 k-points) on 16 vCPUs.", "r²SCAN+rVV10 relaxation in a fixed cell (16 atoms, 16 k-points, cell with vacuum, 4 steps): 3.2 min on 4 vCPUs (AMD EPYC 7R13).", "r²SCAN+rVV10 relaxation in a fixed cell, 2 runs (48 atoms, cell with vacuum): 2.4 min (8 k-points, 6 steps) and 4.6 min (6 k-points, 7 steps) on 16 vCPUs (AMD EPYC).", "r²SCAN+rVV10 relaxation in a fixed cell, 4 runs (cell with vacuum): from 72 s (32 atoms, 16 k-points, 6 steps) to 6.9 min (80 atoms, 8 k-points, 6 steps) on 16 vCPUs (Intel Xeon), summing to 20 min.", "r²SCAN+rVV10 single point with band energies, 4 runs: from 9 s (16 atoms, 75 k-points, bands at 1 k-point) to 12 min (80 atoms, 27 k-points, bands at 11 k-points, cell with vacuum) on 16 vCPUs (Intel Xeon), summing to 24 min.", "r²SCAN+rVV10 single point with band energies (16 atoms, 54 k-points, bands at 1 k-point): 43 s on 4 vCPUs (Intel Xeon).", "HSE06 single point (16 atoms, 54 k-points): 58 s on 32 vCPUs (AMD EPYC).", "HSE06 single point (16 atoms, 54 k-points): 2.8 min on 32 vCPUs (Intel Xeon).", "HSE06 single point with band energies (16 atoms, 54 k-points, bands at 5 k-points): 68 s on 32 vCPUs (AMD EPYC).", "HSE06 single point, 3 runs (cell with vacuum): from 44 s (16 atoms, 9 k-points) to 54 min (48 atoms, 8 k-points) on 16 vCPUs (Intel Xeon), summing to 60 min.", "Together these used 57 vCPU-hours and 4 s of an H100.", "These runs were for 6 cuts of its faces together."]}}